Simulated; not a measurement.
{"formula": "Sc4FeRu", "space_group": "P4/mmm", "property": "plasma frequency and Fermi velocity", "method": {"name": "r²SCAN", "program": "The DFT code and BoltzTraP2 26.3.1", "known_error": "In our tests on 28 metals, its plasma frequencies missed the measured ones by 13% in the median and were mostly too high, most of all in the magnets Fe and FeSn, at 1.7 and 2.6 times the measured."}, "notes": ["BoltzTraP2 interpolated the bands from 1530 irreducible k-points. The sums over the Fermi surface are at 300 K, without spin–orbit coupling. The plasma frequency is Drude's, unscreened. All electrons are taken to have one mean free path λ, which isn't calculated. Correlations that make electrons heavier are left out.", "These are the figures of the magnetic order that is given, and can change much with that order.", "The remaining notes are on the crystal's structure and ground state.", "r²SCAN puts the magnetic metals Cr, Fe and Co too low in energy beside many of their compounds, so one that has been made can seem unstable, most of all where that element is among its competing phases.", "r²SCAN can give a metal moments that are too large, or that the real one lacks, and can choose the wrong order."], "caution": "The crystal's structure or ground state is in some doubt; see the notes after the results.", "structure": {"cell": {"a": 3.232, "c": 11.248}, "sites": [["Sc", "2g", 0, 0, 0.3654], ["Sc", "2h", 0.5, 0.5, 0.1319], ["Fe", "1a", 0, 0, 0], ["Ru", "1d", 0.5, 0.5, 0.5]], "relaxed_in": "r²SCAN", "starting_structure": "a calculated one from the Alexandria database"}, "values": {"plasma_frequency_eV": 1.94, "rms_fermi_velocity_1e5_m_per_s": 2.19, "resistivity_times_mean_free_path_1e-16_ohm_m2": 33.5, "lowest_plasma_frequency_eV": 1.33, "highest_plasma_frequency_eV": 2.18, "resistivity_times_mean_free_path_along_best_axis_1e-16_ohm_m2": 27.5, "resistivity_times_mean_free_path_along_worst_axis_1e-16_ohm_m2": 59.5}, "ground_state": {"method": "r²SCAN", "program": "dft", "energy_above_hull_meV_per_atom": 61, "magnetic_order": "antiferromagnetic", "kind_of_order_is_decided_in_this_method": false}, "notes_on_the_results": {"notes": ["The plasma frequency is 2.18 eV in the ab plane and 1.33 along c, with a root mean square of 1.94. On their own k-mesh, these sums have 0.59 states per eV and atom at the Fermi level.", "The resistivity times λ is 27.5 × 10⁻¹⁶ Ω m² in the ab plane and 59.5 along c, with a harmonic mean of 33.5.", "The remaining notes are on the crystal's structure and ground state.", "The magnetic order is undecided, since the lowest states are too close to rank with confidence."]}, "run_times": {"this_property": ["r²SCAN single point with band energies, 11 runs (12 atoms, 484 k-points, spin-polarised): from 27 s (bands at 56 k-points) to 71 s (bands at 320 k-points) on 16 vCPUs (AMD EPYC), summing to 9.0 min.", "BoltzTraP2, band interpolation and Boltzmann transport, 5 runs (12 atoms, 16 bands): from 6 s (56 irreducible k-points) to 25 s (1,530 irreducible k-points) on 4 vCPUs (AMD EPYC), summing to 53 s.", "Together these used 2.5 vCPU-hours."]}}